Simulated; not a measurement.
{"formula": "NbSe2", "space_group": "P6_3/mmc", "property": "one free layer's structure and bands, and the energy to peel it off the crystal", "method": {"name": "r²SCAN+rVV10, with HSE06 for the gap that is marked so", "program": "dft", "known_error": "Layers with moments or a Hubbard U are all but untested against measurement, and in our tests of r²SCAN+rVV10 on others its exfoliation energies lay within the wide scatter of measurements for three crystals and 35% under the one measurement for a fourth, the gaps of 11 monolayers were on average a fifth narrower than tunnelling spectra give on a substrate (which itself narrows them), and the ionisation energies of three dichalcogenides were within 0.15 eV of the usual values on a substrate, so that with the narrow gaps their affinities came out 0.4 to 0.6 eV too large, while wide-gap BN's ionisation energy was 1.5 eV too small. Those tests were all without HSE06."}, "notes": ["The layer's values leave out spin–orbit coupling.", "The free layer keeps the order of spins that it has within the crystal, and no other was tried.", "The shortest contact between the crystal's layers is Se–Se.", "The layer was relaxed with about 14 Å of vacuum between its images, keeping its symmetry, and wasn't tested for distortions or unstable vibrations. Its cell is converged to about 0.3% by its stress, with any steps made between relaxations in fixed cells.", "The space group and the ground state are the bulk crystal's, as are the sizes of the errors in the later notes, though their warnings about the method hold for the layer too.", "The remaining notes are on the crystal's structure and ground state.", "r²SCAN+rVV10 can give a metal moments that are too large, or that the real one lacks, and can choose the wrong order."], "caution": "Some of these results are doubtful; see the notes after them.", "structure": {"free_layer": {"layer_group_in_its_standard_setting": "p-6m2", "cell": {"a": 3.475, "b": 3.475, "gamma": 120.0}, "columns": ["element", "x", "y", "height_Å", "moment_within_its_sphere_μB"], "atoms": [["Nb", 0.0, 0.0, 0.0, 0.61], ["Se", 0.6667, 0.3333, -1.672, 0.0], ["Se", 0.6667, 0.3333, 1.672, 0.0]], "relaxed_in": "r²SCAN+rVV10"}, "bulk_crystal": {"cell": {"a": 3.475, "c": 12.811}, "sites": [["Nb", "2b", 0, 0, 0.25], ["Se", "4f", "1/3", "2/3", 0.12]], "relaxed_in": "r²SCAN+rVV10", "starting_structure": "a measured one from the Crystallography Open Database"}}, "values": {"exfoliation_energy_meV_per_Å2": 22.3, "exfoliation_energy_meV_per_atom": 78, "layer_band_gap_eV": 0.08, "layer_gap_is_direct": false, "layer_least_direct_gap_within_one_spin_eV": 1.25, "layer_valence_top_at": "Γ", "layer_conduction_bottom_at": "a point 0.7 of the way from Γ to M", "layer_band_gap_hse06_eV": 0.5, "layer_ionisation_energy_eV": 5.6, "layer_electron_affinity_eV": 5.52, "layer_magnetic_order": "ferromagnetic", "layer_net_moment_μB_per_formula_unit": 1.0, "layer_thickness_between_outermost_nuclei_Å": 3.34, "layer_strain_when_freed_percent": 0.0, "layer_spacing_in_the_crystal_Å": 6.41, "shortest_contact_between_layers_Å": 3.67}, "ground_state": {"method": "r²SCAN+rVV10", "program": "dft", "energy_above_hull_meV_per_atom": 0, "magnetic_order": "ferromagnetic", "kind_of_order_is_decided_in_this_method": false}, "notes_on_the_results": {"notes": ["The edges of the layer's gap belong to opposite spins.", "Where the edges lie is less sure than the gap, since other valleys may come close.", "In HSE06, by the DFT code, at the same positions and without spin–orbit coupling, the layer's gap is 0.50 eV. The crystal's gap in HSE06 is zero.", "r²SCAN can give a metal moments that the real one lacks, so the layer's may be false, and so may the gap that it has with them.", "The remaining notes are on the crystal's structure and ground state.", "The magnetic order is undecided, since the lowest states are too close to rank with confidence.", "The gap depends on the order: in r²SCAN+rVV10 and on the same k-points, another state, with opposed spins and no net moment, has a gap of 0.22 eV."]}, "run_times": {"this_property": ["r²SCAN+rVV10 single point, 5 runs (6 atoms, 1,536 k-points, spin-polarised): 19 s to 3.2 min each on 16 vCPUs, summing to 5.6 min.", "r²SCAN+rVV10 single point, 2 runs (3 atoms, 256 k-points, spin-polarised, cell with vacuum): 28 to 30 s each on 4 vCPUs (AMD EPYC).", "r²SCAN+rVV10 relaxation in a fixed cell, 2 runs (3 atoms, 256 k-points, spin-polarised, cell with vacuum, 3 steps): 44 to 50 s each on 4 vCPUs (AMD EPYC).", "r²SCAN+rVV10 single point with band energies (3 atoms, 256 k-points, bands at 138 k-points, spin-polarised, cell with vacuum): 11 s on 16 vCPUs (AMD EPYC).", "r²SCAN+rVV10 single point with band energies (3 atoms, 256 k-points, bands at 66 k-points, spin-polarised, cell with vacuum): 43 s on 4 vCPUs (AMD EPYC).", "HSE06 single point with band energies, 3 runs (spin-polarised): from 49 s (3 atoms, 72 k-points, bands at 5 k-points, cell with vacuum) to 85 s (6 atoms, 192 k-points, bands at 2 k-points) on 16 vCPUs (AMD EPYC), summing to 3.4 min.", "PBEsol+U single point, 5 runs (spin-polarised): from 3 s (3 atoms, 25 k-points, cell with vacuum) to 16 s (6 atoms, 50 k-points) on 4 vCPUs, summing to 45 s.", "HSE06 single point (3 atoms, 72 k-points, spin-polarised, cell with vacuum): 15 s on 16 vCPUs (AMD EPYC).", "PBEsol+U search for the lowest filling of the orbitals (6 atoms, 50 k-points, spin-polarised, light settings): 17 s on 4 vCPUs (Intel Xeon).", "Together these used 2.8 vCPU-hours."]}}